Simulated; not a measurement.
{"series": "The residual resistivity of TiSi2 (C54) with Ru on sites of Ti", "what_changes": "their number", "about": "These values are gathered from the members' own records, and the series may have further members that aren't given here. A pair of members is compared in the methods that have both. The methods disagree on it if two put it in opposite orders, each by more than any stated margin, and it's otherwise too close to tell if one is within that margin. Signs are counted likewise. A percentage is null where the mean size is within the margin. Agreement between methods doesn't show that they're right.", "quantities": [{"quantity": "the residual resistivity, in µΩ·cm", "methods_and_checks": ["The Kubo–Greenwood formula on plane-wave DFT in VASP, with our own extrapolation from an added scattering rate η to none, in three random supercells of about 200 sites, with their atoms at rest after relaxations by a learned potential and then PBEsol. The cells' scatter leaves a value unsure by several per cent or more, in all the methods alike, so close members' order is unsure. We didn't calculate whether a crystal would hold so much disorder. We compared about 680 of our results with about 3 defects for each 100 sites, in PBEsol, with the dilute limit by another method and program, which they needn't match exactly. In hosts with ample carriers, about 530 defects with no spin gave a median of 0.99 times that limit, with four fifths between 0.78 and 1.22 times, and all between 0.3 and 2.5. Another 70 weak scatterers, whose limit is under 5 µΩ·cm, gave 0.8 to 2.3 times, and 34 that were run with spin 0.2 to 1.9. In semimetals and other hosts with few carriers, 46 gave 0.1 to 3.3 times. That leaves out the cases that we call unresolved and ten whose guests lay in another place, and no larger amount was compared. The functionals share these errors, so their spread is no bound on them. This method narrowly passed its lab check on crystals. r²SCAN (or PBEsol, for three with moments) was off by a factor of 1.32 on average, where our limit for passing is 1.35, against the measured residual resistivities of 21 crystals with 2 to 26% of vacancies or solutes. It gave 0.6 to 1.3 times the measured value, but 3.5 times for one nitride whose perfect crystal is unstable. It put in the right order all ten pairs that differ only in amount, and whose measured values differ by over 20%. None had interstitials or exchanged atoms, and none was of NiAl, TiN, Ru, Mo, Rh or Ir."], "members": [{"member": "2.9 for each 100 of all its sites, which is 9% of its Ti sites", "r²SCAN": 94.7, "PBEsol": 93.9, "LDA": 93.5}, {"member": "6.2 for each 100 of all its sites, which is 19% of its Ti sites", "r²SCAN": 198.0, "PBEsol": 194.0, "LDA": 194.0}, {"member": "11.9 for each 100 of all its sites, which is 36% of its Ti sites", "note": "Above about 300 µΩ·cm, localisation and the functionals' too small gaps matter, so the true value may be far higher.", "r²SCAN": 343.0, "PBEsol": 330.0, "LDA": 329.0}], "agreement": {"margin": 2.0, "all methods": {"on_each_member's_sign": {"agree": 3, "disagree": 0}, "on_each_pair's_order": {"agree": 3, "disagree": 0}}, "PBEsol against r²SCAN": {"on_each_member's_sign": {"agree": 3, "disagree": 0}, "on_each_pair's_order": {"agree": 3, "disagree": 0}, "mean_difference": -5.93, "mean_absolute_difference_as_percent_of_the_mean_size": 2.8, "mean_absolute_difference_in_changes_between_members_as_percent_of_their_mean_size": 4.9}, "LDA against r²SCAN": {"on_each_member's_sign": {"agree": 3, "disagree": 0}, "on_each_pair's_order": {"agree": 3, "disagree": 0}, "mean_difference": -6.4, "mean_absolute_difference_as_percent_of_the_mean_size": 3.0, "mean_absolute_difference_in_changes_between_members_as_percent_of_their_mean_size": 5.2}}}]}